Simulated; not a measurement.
{"formula": "Cs4UCl7", "space_group": "C2/m", "property": "band gap", "method": {"name": "HSE06, without phonons or spin–orbit coupling", "program": "dft", "known_error": "We have no test on such magnets, and in our tests on four magnetic dioxides of actinides HSE06 missed the measured gap by 0.3 eV on average."}, "notes": ["Spin–orbit coupling, which is left out, splits a partly filled f shell, and may change this gap markedly.", "Coordinates of k are in the reciprocal axes of the conventional cell.", "The remaining notes are on the crystal's structure and ground state.", "The ground state's moments on uranium are the spins alone, without the orbital moments that spin–orbit coupling brings. The real moments on uranium, and their order, may be quite different, or they may vanish.", "r²SCAN+U can choose the wrong magnetic order, or give one to a crystal that really has none."], "caution": "The crystal's structure or ground state is in some doubt; see the notes after the results.", "values": {"band_gap_eV": 2.82, "gap_type": "direct", "valence_top_at": "Γ", "conduction_bottom_at": "Γ", "least_direct_gap_eV": 2.82, "band_gap_with_spin_orbit_eV": null, "sizes_of_the_largest_moments_within_atomic_spheres_μB": {"U": 2.7}}, "structure": {"cell": {"a": 17.446, "b": 5.659, "c": 11.872, "beta": 124.69}, "sites": [["Cs", "4i", 0.2659, 0, 0.6518], ["Cs", "4i", 0.4232, 0, 0.2373], ["U", "2a", 0, 0, 0], ["Cl", "2b", 0, 0.5, 0], ["Cl", "4i", 0.0773, 0, 0.2744], ["Cl", "4i", 0.17, 0, 0.0373], ["Cl", "4i", 0.3625, 0, 0.4607]], "relaxed_in": "r²SCAN+U (U = 1 eV on uranium)", "starting_structure": "a calculated one from the Alexandria database"}, "ground_state": {"method": "r²SCAN+U", "program": "dft", "energy_above_hull_meV_per_atom": 52, "band_gap_eV": 2.17, "band_gap_with_spin_orbit_eV": 1.89, "magnetic_order": "ferromagnetic", "kind_of_order_is_decided_in_this_method": false}, "notes_on_the_results": {"notes": ["Both edges belong to the majority spin.", "The valence bands are as high at the zone-boundary point k = (1, 0, 0), to within 0.01 eV.", "HSE06 with spin–orbit coupling isn't set up here for magnets. The change that the coupling makes in r²SCAN+U would leave a gap of 2.54 eV, but what it does to this partly filled shell there needn't hold in HSE06.", "The remaining notes are on the crystal's structure and ground state.", "The magnetic order is undecided, since the lowest states are too close to rank with confidence."]}, "run_times": {"this_property": ["HSE06 single point with band energies, 2 runs (12 atoms, 24 k-points, bands at 3 k-points, spin-polarised): 4.2 to 7.0 min each on 32 vCPUs (Intel Xeon).", "PBEsol+U single point, 2 runs (12 atoms, 9 k-points, spin-polarised): 13 to 97 s each on 4 vCPUs (Intel Xeon).", "PBEsol+U search for the lowest filling of the orbitals (12 atoms, 9 k-points, spin-polarised, light settings): 2.8 min on 4 vCPUs (Intel Xeon).", "Together these used 6.3 vCPU-hours."]}}